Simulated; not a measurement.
{"formula": "NiRh4Zn", "space_group": "C2/m", "property": "magnetic ground state among collinear orders", "method": {"name": "r²SCAN", "program": "dft", "known_error": "On metals of V to Ni other than oxides and halides in our tests, it told rightly whether a magnet has a net moment or is an antiferromagnet in 82 of 96, made strong magnets' net moments 14% too large on average, and gave moments to 13 of 22 that have no magnetic order. Its competing phases and elements may have used any of our builds. Put on one zero, their energies agreed within 0.13 meV per atom in nine of ten, but about one magnetic run in fifty ended in another state."}, "notes": ["The moments are spins alone, and a site's is that within a sphere whose radius is about 0.4 of its atom's shortest bond.", "A label such as Rh1 counts that element's sites, in the structure's order.", "The polarisation is averaged over about 0.1 eV.", "Moments that are too large can reverse the polarisation's sign, as they do in iron.", "In our tests r²SCAN made most magnetic metals' net moments too large, a few by over half. A weak moment can be several times too large, and even a large one may not be real."], "caution": "Some of these results are doubtful; see the notes after them.", "values": {"magnetic_order": "ferromagnetic", "kind_of_order_is_decided_in_this_method": true, "net_moment_μB_per_formula_unit": 2.19, "magnetisation_T": 0.32, "site_moments_μB": {"Ni": 0.66, "Rh1": 0.32, "Rh2": 0.5}, "spin_polarisation_at_fermi_level_percent": 27, "list_of_orders": [{"order": "parallel spins", "energy_meV_per_magnetic_atom": 0}, {"order": "spins opposed in half of the Rh2–Rh2 pairs at 2.67 Å, half of the Ni–Ni pairs at 4.58 Å and all at 5.38 Å (0.5 μB on Ni and 0.2 μB on only half of the Rh)", "energy_meV_per_magnetic_atom": 6.2}, {"order": "spins opposed in 3/4 of the Ni–Ni pairs at 4.58 Å and all at 5.38 Å (0.4 μB on Ni and no moment on Rh)", "energy_meV_per_magnetic_atom": 8.3}]}, "structure": {"cell": {"a": 4.59, "b": 7.928, "c": 4.588, "beta": 108.26}, "sites": [["Ni", "2a", 0, 0, 0], ["Rh", "4g", 0, 0.334, 0], ["Rh", "4h", 0, 0.1639, 0.5], ["Zn", "2d", 0, 0.5, 0.5]], "relaxed_in": "r²SCAN", "starting_structure": "a calculated one from the Alexandria database"}, "ground_state": {"method": "r²SCAN", "program": "dft", "energy_above_hull_meV_per_atom": 72}, "notes_on_the_results": {"notes": ["By their coarse meshes of k-points, the list's energies can be several meV off.", "This is the lowest state found from 26 collinear starts. The list's distances and energies, per magnetic atom, are from rougher runs with fewer k-points, on the structure relaxed from parallel spins. With the two compared states relaxed and with the full k-points, the best other state lies 7.4 meV per magnetic atom higher. The list leaves out further states, from +8.5 up. The atoms that count as magnetic here are all of the Ni and half of the Rh."]}}